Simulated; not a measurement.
{"formula": "NiRh6Ir2", "space_group": "P-1", "property": "magnetic ground state among collinear orders", "method": {"name": "r²SCAN", "program": "dft", "known_error": "On metals of V to Ni other than oxides and halides in our tests, it told rightly whether a magnet has a net moment or is an antiferromagnet in 82 of 96, made strong magnets' net moments 14% too large on average, and gave moments to 13 of 22 that have no magnetic order. Its competing phases and elements may have used any of our builds. Put on one zero, their energies agreed within 0.13 meV per atom in nine of ten, but about one magnetic run in fifty ended in another state."}, "notes": ["The moments are spins alone, and a site's is that within a sphere whose radius is about 0.4 of its atom's shortest bond.", "A label such as Rh1 counts that element's sites, in the structure's order.", "The values with spin–orbit coupling rest on a further run, with no atom moved and the spins started along c. All the others leave it out.", "The polarisation is averaged over about 0.1 eV.", "Moments that are too large can reverse the polarisation's sign, as they do in iron.", "In our tests r²SCAN made most magnetic metals' net moments too large, a few by over half. A weak moment can be several times too large, and even a large one may not be real."], "caution": "Some of these results are doubtful; see the notes after them.", "structure": {"cell": {"a": 4.646, "b": 4.653, "c": 6.709, "alpha": 96.59, "beta": 96.65, "gamma": 119.94}, "sites": [["Ni", "1a", 0, 0, 0], ["Rh", "2i", 0.1117, 0.4395, 0.3296], ["Rh", "2i", 0.2197, 0.2184, 0.6708], ["Rh", "2i", 0.3356, 0.6724, 0.9984], ["Ir", "2i", 0.4374, 0.1069, 0.3301]], "relaxed_in": "r²SCAN", "starting_structure": "a calculated one from the Alexandria database"}, "values": {"magnetic_order": "ferromagnetic", "kind_of_order_is_decided_in_this_method": false, "net_moment_μB_per_formula_unit": 2.42, "magnetisation_T": 0.23, "site_moments_μB": {"Ni": 0.86, "Rh1": 0.17, "Rh2": 0.18, "Rh3": 0.38, "Ir": 0.1}, "spin_polarisation_at_fermi_level_percent": 1, "with_spin_orbit": {"sizes_of_spin_moments_μB": {"Ni": 0.85, "Rh": {"from": 0.18, "to": 0.37}}, "net_spin_moment_μB_per_formula_unit": 2.4}, "without_it_on_the_same_k_points": {"sizes_of_spin_moments_μB": {"Ni": 0.87, "Rh": {"from": 0.18, "to": 0.38}}, "net_spin_moment_μB_per_formula_unit": 2.45}, "list_of_orders": [{"order": "spins opposed in none of the Ni–Ni pairs at 4.65 Å and all of the Rh3–Rh3 pairs at 6.69 Å", "energy_meV_per_magnetic_atom": -0.2}, {"order": "parallel spins", "energy_meV_per_magnetic_atom": 0}, {"order": "spins opposed in 2/3 of the Ni–Ni pairs at 4.65 Å and all at 7.23 Å (no moment on Rh)", "energy_meV_per_magnetic_atom": 18.2}]}, "ground_state": {"method": "r²SCAN", "program": "dft", "energy_above_hull_meV_per_atom": 54}, "notes_on_the_results": {"notes": ["By their coarse meshes of k-points, the list's energies can be several meV off.", "The magnetic order is undecided, since the lowest states are too close to rank with confidence. One of them has opposed spins and no net moment, and the values are for another.", "This is the lowest state found from 18 collinear starts. The list's distances and energies, per Ni, are from rougher runs with fewer k-points, on the structure relaxed from parallel spins. With the two compared states relaxed and with the full k-points, the best other state lies 1.4 meV per Ni higher. The list leaves out further states, from +18.7 up."]}}